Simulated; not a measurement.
{"formula": "TeI4", "space_group": "I4_1/amd", "property": "relaxed structure and ground state", "method": {"name": "r²SCAN", "program": "VASP 6.6.1", "in_general": "The crystal is relaxed with density functional theory in VASP, a plane-wave PAW code, using r²SCAN, a meta-GGA functional, with spin. DFT starts from a learned potential's guess (PET-MAD or PET-OMat) where that lies near the starting structure, and from the starting structure too where the guess goes far. A few collinear magnetic orders are tried wherever a moment survives, and the relaxation keeps the starting symmetry unless such an order lowers it. All this is at 0 K, for perfectly ordered crystals, without zero-point energy, spin–orbit coupling, a Hubbard U or long-range dispersion forces. VASP gives the energies, forces and stresses, and our own optimiser moves the atoms and the cell, with the stress corrected for the finite cutoff.", "caveats": ["Spin–orbit coupling, which is left out, may narrow this gap. In our tests on 207 iodides, pooled over methods from PBE and r²SCAN to hybrids and G₀W₀, it took 0.2 eV off the gap in the median, and up to 0.5."]}, "structure": {"origin_choice": 2, "cell": {"a": 17.373, "c": 12.081}, "sites": [["Te", "16h", 0, 0.1122, 0.2301], ["I", "16h", 0, 0.1238, 0.5014], ["I", "16h", 0, 0.1267, 0.0013], ["I", "32i", 0.1196, 0.0054, 0.2404]], "relaxed_in": "r²SCAN", "starting_structure": "a calculated one from the Materials Project", "before_relaxation": {"space_group": "I4_1/amd", "origin_choice": 2, "cell": {"a": 17.337, "c": 12.095}, "sites": [["Te", "16h", 0, 0.1116, 0.23], ["I", "16h", 0, 0.124, 0.5014], ["I", "16h", 0, 0.1259, 0.0015], ["I", "32i", 0.1201, 0.0045, 0.2399]]}}, "values": {"volume_Å3_per_atom": 45.58, "density_g_per_cm3": 4.63, "formation_energy_eV_per_atom": -0.137, "cohesive_energy_eV_per_atom": 1.59, "band_gap_eV": 1.94, "least_direct_gap_eV": 1.97, "magnetic_order": "none"}, "notes_on_the_results": {"notes": ["Relaxed TeI₄: space group I4_1/amd, 40 atoms in the primitive cell, 45.58 Å³ per atom, 4.63 g/cm³", "Neighbours: Te has 6 I (3 at 2.78 to 2.79 and 3 at 3.25 to 3.28 Å). I1 has 3 Te (2 at 3.25 and 1 at 3.28 Å). I2 has 1 Te at 2.78 Å. I3 has 1 Te at 2.79 Å.", "The strongest bonds, judged by their lengths, form separate Te₄I₁₆ groups, and the shortest contact between those is I–I at 4.26 Å.", "Formation energy: −0.137 eV per atom, from trigonal Te (space group P3_121) and solid I₂ (space group Cmce).", "Magnetism: no moments survive from a start with parallel spins.", "Band gap (r²SCAN): 1.94 eV, indirect, from the zone-boundary point k = (0.5, 0, 0.5) to a point near k = (0, 0, 0.53). At their nearest, the two edges' k-points lie 0.18 Å⁻¹ apart. The least direct gap is 1.97 eV, at a point near k = (0.31, 0, 0.49). Spin–orbit coupling, which is left out, may narrow this gap. In our tests on 207 iodides, pooled over methods from PBE and r²SCAN to hybrids and G₀W₀, it took 0.2 eV off the gap in the median, and up to 0.5. Here k is in the reciprocal axes of the conventional cell."]}, "run_times": {"this_calculation": ["The learned potential PET-MAD, first guess at the structure, which DFT may not use (40 atoms): 12 s on 4 vCPUs (AMD EPYC).", "VASP, r²SCAN single point (40 atoms, 4 k-points, spin-polarised, light settings): 19 min on 4 vCPUs (AMD EPYC).", "The learned potential PET-OMat, finite-difference Hessian to precondition DFT's relaxation, 2 runs (40 atoms): 9 to 10 s each on 4 vCPUs (AMD EPYC).", "VASP, r²SCAN relaxation, 2 runs (40 atoms, 3 steps): 17 min (4 k-points) and 26 min (3×3×3 k-mesh) on 16 vCPUs (AMD EPYC).", "VASP, r²SCAN single point with band energies (40 atoms, 2×2×2 k-mesh, bands at 127 k-points): 1.8 h on 16 vCPUs (AMD EPYC).", "Together these used 42 vCPU-hours."]}}